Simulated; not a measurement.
{"formula": "SnSiP3", "space_group": "Pnma", "property": "band gap", "method": {"name": "HSE06, without phonons or spin–orbit coupling, but for the values that name the coupling", "program": "dft", "known_error": "In our tests HSE06 closed several narrow gaps, of up to 0.3 eV, and an optical one of 0.75 eV. A zero can also be false where the real crystal has a lower symmetry."}, "structure": {"cell": {"a": 6.314, "b": 10.292, "c": 6.547}, "sites": [["Sn", "4a", 0, 0, 0], ["Si", "4c", 0.0198, 0.25, 0.416], ["P", "4c", 0.3832, 0.25, 0.4029], ["P", "8d", 0.0881, 0.5707, 0.4115]], "relaxed_in": "r²SCAN", "starting_structure": "a calculated one from the Alexandria database"}, "values": {"band_gap_eV": 0.0, "band_gap_with_spin_orbit_eV": 0.0}, "ground_state": {"method": "r²SCAN", "program": "dft", "energy_above_hull_meV_per_atom": 32, "band_gap_eV": 0.0, "band_gap_with_spin_orbit_eV": 0.0, "magnetic_order": "none"}, "notes_on_the_results": {"notes": ["When HSE06 is made self-consistent with spin–orbit coupling, there is still no gap."]}, "run_times": {"this_property": ["HSE06 single point with band energies (20 atoms, 54 k-points, bands at 9 k-points): 3.0 min on 32 vCPUs (AMD EPYC).", "r²SCAN+SOC single point with band energies (20 atoms, 72 k-points, with a search for the band edges over many further k-points): 34 s on 16 vCPUs (AMD EPYC).", "HSE06+SOC single point with band energies (20 atoms, 54 k-points, bands at 4 k-points): 48 min on 16 vCPUs (AMD EPYC).", "Together these used 15 vCPU-hours."]}}